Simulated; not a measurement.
{"formula": "BaTl2", "space_group": "P6_3/mmc", "property": "surface energy and work function", "of": {"face": "(0 0 0 1)", "terminations": ["Tl, with Tl at 0.79 Å beneath it as cut", "Ba, with Tl at 1.75 Å beneath it as cut"]}, "method": {"name": "r²SCAN on a slab", "program": "dft", "known_error": "In our r²SCAN tests, work functions were 0.2 eV too low on average and up to 0.7 (37 faces of 16 crystals), and five elements' mean surface energies within 21% of measurement; compounds' are untested."}, "notes": ["The surface stress is rough: in our test on one face of a metal, it went from 0.8 to 1.9 N/m with the mesh and the thickness.", "The cut breaks 24.8 Ba–Tl (3.52 to 3.97 Å), 4.1 Ba–Ba (4.29 Å) and 4.1 Tl–Tl (3.50 Å) bonds per nm², for the two new faces together.", "The slab's two sides differ, so its energy and stress are their means, and any pair of numbers is in the order of the terminations.", "The slab is bare and stoichiometric. A learned potential (PET-OMat) chose its cut and starting positions, from which r²SCAN relaxed it, with its middle held. A reconstruction may have been missed, and no other thickness was tried.", "The values leave out spin–orbit coupling."], "values": {"mean_surface_energy_J_per_m2": 0.58, "work_function_eV": [3.75, 1.95], "mean_tensile_surface_stress_averaged_over_directions_N_per_m": 0.1, "outer_atoms_move_out_from_slab_middle_A": [{"Tl": -0.59}, {"Ba": -0.03}]}, "structure": {"cell": {"a": 5.288, "c": 8.579}, "sites": [["Ba", "2b", 0, 0, 0.25], ["Tl", "4f", "1/3", "2/3", 0.0463]], "relaxed_in": "r²SCAN", "starting_structure": "a calculated one from the Materials Project", "slab": {"atoms": 12, "thickness_A": 17.2, "surface_cell": {"a": 5.29, "b": 5.29, "gamma": 120.0}}}, "ground_state": {"method": "r²SCAN", "program": "dft", "energy_above_hull_meV_per_atom": 0, "magnetic_order": "none"}, "notes_on_the_results": {"notes": ["Another cut of this face gives 0.62 J/m².", "The remaining notes are on the crystal's structure and ground state.", "Spin–orbit coupling takes the ground state's density of states at the Fermi level from 0.12 to 0.09 per eV per atom."]}, "run_times": {"this_property": ["The learned potential PET-OMat, first guess at the structure, which DFT may not use (6 atoms): 7 s on 4 vCPUs (Intel Xeon).", "The learned potential PET-OMat, screening and relaxations of candidate slabs, 3 runs (at most 112 atoms): from 17 s (1 face) to 4.2 min (12 faces) on 16 vCPUs (AMD EPYC), summing to 5.1 min.", "r²SCAN relaxation in a fixed cell, 5 runs (cell with vacuum): from 8 s (12 atoms, 49 k-points, 4 steps) to 78 s (30 atoms, 21 k-points, 7 steps) on 16 vCPUs, summing to 3.4 min.", "r²SCAN single point, 5 runs: from 15 s (18 atoms, 77 k-points, cell with vacuum) to 44 s (24 atoms, 66 k-points, cell with vacuum) on 16 vCPUs, summing to 2.5 min.", "r²SCAN single point, 4 runs: from 22 s (6 atoms, 968 k-points) to 2.0 min (6 atoms, 1,155 k-points) on 4 vCPUs (Intel Xeon), summing to 4.3 min.", "Together these used 3.2 vCPU-hours.", "These runs were for 5 cuts of its faces together."]}}